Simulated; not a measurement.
{"formula": "Sc2IrCu", "space_group": "P4/mmm", "property": "orbital make-up of the electronic states", "method": {"name": "r²SCAN, with Löwdin's projections of the states", "program": "our DFT code", "known_error": "In our tests on 61 crystals, our DFT code and VASP agreed within 0.05 eV on a centre and 1 point on a share nine times in ten, but another choice of orbitals often changes a share by 10 to 60% of itself, and typically moves a centre by 0.1 eV, or by 0.3 for an early metal's d and 0.7 for a metal's p."}, "notes": ["Our DFT code projects the states on free atoms' orbitals, made orthogonal by Löwdin's method, and our own script averages over energy, so counts and shares are approximate.", "A shell's centre is the mean energy of the middle 80% of its filled states, over all its element's atoms, and its marks are the means around their 10% and 90% points. Its count includes its share of the bonds, so a formally empty shell has one too.", "Energies are from the Fermi level, and states are counted down to −12 eV, or −17 for Sc 3d. A shell may have gaps between its marks, so its centre is a mean and needn't be a level. Weight in a distant band can pull a mark far out, and the centre too.", "Densities of states are of both spins, and are converged to about 5%, except beside narrow peaks and in dips. Those at the Fermi level are averaged over about 0.1 eV, so beside a steep edge they take in its tail.", "The rest of the states lies in shells that aren't named, such as most elements' outer s, or in no orbital, as between the atoms. Most metals' empty p shells aren't projected on, so their neighbours' counts and shares take in part of that weight.", "The d shell of Sc is wide enough to take in part of the neighbours' states, so its weight in the filled states and at the Fermi level can be too high.", "These states are calculated without spin–orbit coupling, which would split Ir 5d."], "values": {"filled_shells": {"Sc 3d": {"electrons_per_atom": 1.9, "centre_eV": -2.52, "lower_mark_eV": -4.6, "upper_mark_eV": -0.4}, "Ir 5d": {"electrons_per_atom": 8.1, "centre_eV": -3.16, "lower_mark_eV": -4.4, "upper_mark_eV": -1.9}, "Cu 3d": {"electrons_per_atom": 9.7, "centre_eV": -3.3, "lower_mark_eV": -3.9, "upper_mark_eV": -2.6}}, "states_at_the_fermi_level_per_eV_per_atom": 0.48, "mean_states_per_eV_per_atom_in_ranges_from_the_fermi_level": {"−1.5 to 0 eV": 0.43, "−0.3 to 0 eV": 0.55, "0 to 0.3 eV": 0.49, "0 to 1.5 eV": 0.71}, "shares_at_the_fermi_level_percent": {"Sc 3d": 53, "Ir 5d": 9, "Cu 3d": 6, "the rest": 32}, "states_at_the_fermi_level_per_eV_per_atom_of_its_element": {"Sc 3d": 0.51, "Ir 5d": 0.17, "Cu 3d": 0.12}}, "structure": {"cell": {"a": 3.188, "c": 6.605}, "sites": [["Sc", "2g", 0, 0, 0.2475], ["Ir", "1c", 0.5, 0.5, 0], ["Cu", "1d", 0.5, 0.5, 0.5]], "relaxed_in": "r²SCAN", "starting_structure": "a calculated one from the Open Quantum Materials Database"}, "ground_state": {"method": "r²SCAN", "program": "our DFT code", "energy_above_hull_meV_per_atom": 35, "magnetic_order": "none"}, "notes_on_the_results": {"notes": ["Within 1.5 eV of the Fermi level the density of states, per eV and atom and averaged over about 0.1 eV, is highest (1.16) at the upper end of that range. Within 1.5 eV of the Fermi level it is lowest (0.28) at −0.95 eV.", "The remaining notes are on the crystal's structure and ground state.", "The crystal lies 35 meV per atom above another structure of this formula, one from the Materials Project in space group Fm-3m."]}, "run_times": {"this_property": ["Our DFT code, r²SCAN single point with density of states (4 atoms, 726 k-points, 4,410-point k-mesh for the density of states): 24 s on 4 vCPUs (Intel Xeon)."]}}